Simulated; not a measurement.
{"defect": "one of the stack's own As–As bonds", "passivant": "2 H", "place": "1.2 Å into the In₀.₅Ga₀.₅As from interface 2, the lower As-terminated (001) face of In₀.₅Ga₀.₅As under Al₂O₃", "stack": "Al₂O₃ on As-terminated In₀.₅Ga₀.₅As(001)", "series": ["the passivants of one bond (at As7–As8, one of the stack's own As–As bonds) in a stack of Al₂O₃ on As-terminated In₀.₅Ga₀.₅As(001), by the passivant"], "model": "The clean cell has 247 atoms and is 11.8 × 11.7 Å in the plane. It repeats 20 Å of In₀.₅Ga₀.₅As and 12 Å of amorphous Al₂O₃, with no vacuum. The cell is a periodic stack of 20 Å of In₀.₅Ga₀.₅As(001), at its own r²SCAN lattice in the plane, and 12 Å of amorphous Al₂O₃, of about 3.2 g/cm³. The alloy is ordered, with In and Ga in alternate planes that are normal to the interface. The channel's two faces have 13 As–Al and 4 As–H bonds, and 4 As–As between their own atoms. The film has just enough oxygen to close every shell. The learned potentials NEP89 and PET-MAD melted the film and cooled it over about 110 ps, with restraints that kept the faces' chosen bonds, the layers and a small dipole, and kept it from crystallising. It was chosen from several such quenches for a clean gap and a weak field in the channel, in r²SCAN. r²SCAN made and undid 12 defects in it, to let it settle, and relaxed its atoms and its period. A real interface has many local structures, and this is only one model. Its faces' As was allowed to bond to the film's metal but not to O, which sets a large dipole. Seven As atoms there are threefold. In HSE06 the film's bands, and probably its defects' levels with them, lie 1.7 eV lower against the channel than on a cation-terminated (001) face, and the barrier for electrons is 1.1 eV in place of 2.8. Measured barriers are nearer the latter.", "method": "Plane-wave PAW DFT in our DFT code, with waves that fade out about a cutoff of 510 eV and end at 561, the one k-point (¼, ¼, ¼) and 0.01 eV of Gaussian smearing. The meta-GGA r²SCAN and the screened hybrid HSE06 each relaxed all the atoms, at a fixed lattice. The learned potential PET-MAD, which knows no charge, relaxed 40 starts of the bare defect and 100 with the passivant, and proposed their forms. Rough neutral single points, and then the relaxed states' orbitals, suggested which charges could be stable with the Fermi level between about -1.6 and 1.9 eV on HSE06's scale below. No charge past ±4 was tried, nor past ±2 in a cell that differs from the clean one only by an O atom or an added H. r²SCAN relaxed the likeliest forms, and any that were built by rule, with the charge +2, +1, 0, −1 or −2 when bare and +3, +2, +1 or 0 with the passivant. In each charge that the bare defect or the passivated one held, it also relaxed any new form among the lowest two that another learned potential found from those forms and 32 or more distortions. For the bare and the passivated defect that search had two rounds, whose starts and forms are counted together, repeats included. The second had more and other distortions, and handed up to twice as many forms to r²SCAN. HSE06 relaxed the lowest of them, and further starts. Each charge's lowest state was then solved again with a free spin and a search for lower electronic states. A charge counts only if it stays at the defect, and its periodic images are removed by this study's own solution of Komsa and Pasquarello's model for layered dielectrics. The single points are only of the charges that HSE06 holds. So small a cell can't show a shallow level. A layer's band edges are calculated apart, in the same functional on a k-mesh, and lined up by the potential at its inner atoms. They are the bulk material's, and lack a thin layer's confinement, though a monolayer's are those of the lone sheet. A crystal's have r²SCAN's shift from spin–orbit coupling, which nothing else has, and a glass's lie in the tails of its bands. No energy has vibrations or temperature.", "known_errors": "Against 10 measured activation energies of H₂'s reaction with dangling bonds and of the H's loss, with zero-point terms, HSE06 was 0.35 eV off on average (16% of their size). That missed our marks, but beat predicting no change between like cases. The others' mean misses were: HISS 0.36 eV (17%), r²SCAN 0.39 eV (18%). At the Si and Ge of a channel, its barriers counted from H₂ in the gas were on average 0.33 eV too low (21%), and its energies to free an H atom 0.48 eV too high (18%). Some of the measured barriers count from H₂ dissolved in the oxide, which could move that first error by 0.1 eV (6%) either way. Those are all in Si, SiGe, SiC or SiO₂, and no other material's, passivant's or step's energy was checked. r²SCAN's anharmonic X–H stretches were on average 2.6% from 12 measured ones, some of them on free surfaces. That failed our check, as it did no better between like cases than predicting no change. Against 10 measured levels of dangling bonds at Si and SiC under SiO₂, HSE06 was 0.58 eV off on average (28% of the gap). That failed our check, as it did no better between like cases than predicting no change. On Si its +1/0 levels were on average 0.31 eV too low (28%), and its 0/−1 levels 0.13 eV too high (12%). On SiC those of a C adatom over a second-layer C, which may not be the measured centre, were 2.01 eV too high (62%). Against 46 measured levels of main-group defects in bulk crystals, placed in the middle of such stacks' channels, HSE06 gave a value for 43, and was 0.13 eV off on average (7% of the gap). That missed our marks, but beat predicting no change between like cases. Against 24 measured levels of transition metals placed likewise, HSE06 was 0.18 eV off on average (13% of the gap). That passed our check. Against 9 measured levels in insulators, which are less surely assigned, HSE06 gave a value for 7, and was 0.54 eV off on average (8% of the insulator's calculated gap), mostly too low. That missed our marks, but beat predicting no change between like cases. Against 36 measured valence offsets at insulators, HSE06 was 0.73 eV off on average (36% of their size), mostly too low. That missed our marks, but beat predicting no change between like cases. HSE06's isotropic hyperfine couplings were a median of 22% from 9 measured ones. That missed our marks, but beat predicting no change between like cases. This stack's HSE06 barrier for holes from In₀.₅Ga₀.₅As into amorphous Al₂O₃, as a mean over its interfaces, is 1.17 eV (44%) over one laboratory's measurement. This stack's HSE06 barrier for electrons from the valence edge of In₀.₅Ga₀.₅As into amorphous Al₂O₃, as a mean over its interfaces, is 1.76 eV (52%) under the median of 2 laboratories' measurements. A 4×4 k-mesh moved r²SCAN's formation energies of seven defects by up to 0.03 eV (about 1%) in a stack on Si that is 12 Å wide, and a Si vacancy's by 0.18 eV (about 5%) in one of 11 Å. The search for forms had one round unless the method says two, and it can miss a lower one, above all in a glass. After one round, a harder search put some charge over 0.1 eV lower in r²SCAN in 18 of 70 random defects, by 0.55 eV on average (19% of those formation energies) and up to 1.3. After two, a third round did so in 8 of 50 others, by 0.47 eV on average (23% of those formation energies) and up to 1.0. A state with fewer than two unpaired electrons had our DFT code's light search for lower electronic states, and its standard one lowered none of 180 such states. In 139 defects, VASP's r²SCAN levels on the same structures differed by 0.02 eV on average (0.8% of the first layer's HSE06 gap). In 73 cases drawn at random, a wider search from another seed found a passivated form over 0.1 eV lower in r²SCAN for 21, by up to 3.44 eV (74% of its binding energy). In 69 cases, VASP's r²SCAN binding energy on the same structures differed by 0.03 eV on average (0.5%).", "notes": ["In HSE06's charge +2 the passivant has left the defect's own atoms, and bonds to O167 and O176.", "The lone interstitial: In HSE06's charge +1 it brings the new bond As51–H248.", "At a level outside the gap of In₀.₅Ga₀.₅As, one of the two charges would in time give its carrier to those bands. It stays at the defect here, since this thin cell's gap is wider or its own atoms hold it.", "Bare: In r²SCAN charge 0 lies 0.49 eV lower, by its relaxation alone, once the clean stack itself has rebonded, which isn't counted here.", "Bare: In HSE06 these atoms have left their sites in the clean stack, by up to 1.9 Å: in charge +1, As8. The energies and levels of such a charge include that rearrangement.", "With the passivant: In HSE06 these atoms have left their sites in the clean stack, by up to 1.9 Å: in charge +2, As8 and Al111. The energies and levels of such a charge include that rearrangement.", "With the passivant: In charge +2 it lies 0.2 Å into the amorphous Al₂O₃ from interface 2, the lower As-terminated (001) face of In₀.₅Ga₀.₅As under Al₂O₃."], "conventions": "Edges, levels and orbitals count from each functional's own valence edge of In₀.₅Ga₀.₅As, where that layer comes nearest to the bare defect, though a lone interstitial inside that layer counts from the edge at its own place. A built-in field makes that edge vary with depth, which moves any energy that changes the charge. A binding energy is what it takes to remove the passivant, and a reaction energy is negative where passivation gives energy off. An energy at an edge or at mid-gap has the Fermi level there in In₀.₅Ga₀.₅As, and each defect in its lowest held charge. Atoms keep their numbers in the clean stack, added ones follow those, and z runs across the layers. Each near atom is at its periodic image nearest the defect, so a bond may cross the cell's edge. An IAO charge is an atom's charge in our DFT code's intrinsic atomic orbitals.", "band_edges_eV": {"HSE06": {"In₀.₅Ga₀.₅As": {"valence": 0.0, "conduction": 0.52}, "amorphous Al₂O₃": {"valence": -3.58, "conduction": 1.86}}, "HISS": {"In₀.₅Ga₀.₅As": {"valence": 0.0, "conduction": 0.84}, "amorphous Al₂O₃": {"valence": -4.18, "conduction": 2.33}}, "TASK": {"In₀.₅Ga₀.₅As": {"valence": 0.0, "conduction": 0.83}, "amorphous Al₂O₃": {"valence": -3.32, "conduction": 2.8}}, "r²SCAN": {"In₀.₅Ga₀.₅As": {"valence": 0.0, "conduction": 0.19}, "amorphous Al₂O₃": {"valence": -2.95, "conduction": 1.43}}, "G₀W₀ from HSE06, in the bulk crystal, on HSE06's scale, with no like correction to the defect's levels": {"known_error": "G₀W₀'s edges aren't shown to be better than the hybrids'. It has no vertex terms or vibrations, its gap of Si is 1.41 eV, or 26% over the 1.12 measured at room temperature, and a start from r²SCAN made seven crystals' gaps 6 to 15% narrower.", "In₀.₅Ga₀.₅As": {"valence": -0.53, "conduction": 0.14}}}, "binding_energy_eV": {"against 2 free H atoms": {"with both in charge +1": {"HSE06": 4.7, "HISS": 4.84, "r²SCAN": 4.9}, "with both in charge 0": {"HSE06": 5.01, "HISS": 5.17, "r²SCAN": 5.19}, "at the valence edge": {"HSE06": 5.01, "HISS": 5.17, "r²SCAN": 5.19}, "at mid-gap": {"HSE06": 5.01, "HISS": 5.17, "r²SCAN": 5.19}, "at the conduction edge": {"HSE06": 5.01, "HISS": 5.17, "r²SCAN": 5.19}}, "against 2 separate atoms of interstitial H, as found at one place 9.1 Å into the In₀.₅Ga₀.₅As": {"at the valence edge, where HSE06 gives that the charge +1": {"HSE06": 1.7, "r²SCAN": 2.12}, "at mid-gap, where HSE06 gives that the charge +1": {"HSE06": 2.22, "r²SCAN": 2.31}, "at the conduction edge, where HSE06 gives that the charge +1": {"HSE06": 2.74, "r²SCAN": 2.5}}}, "reaction_energy_at_mid-gap_eV": {"exchanging atoms with H₂ molecules": {"HSE06": -0.48, "HISS": -0.65, "r²SCAN": -0.52}}, "effect on the gap of In₀.₅Ga₀.₅As": {"bare, it is neutral across the gap; with the passivant, it is neutral across the gap": ["HSE06", "HISS", "TASK", "r²SCAN"]}, "lowest_held_charges_as_the_Fermi_level_rises_through_that_gap": {"bare": {"HSE06": ["0"], "HISS": ["0"], "TASK": ["0"], "r²SCAN": ["0"]}, "passivated": {"HSE06": ["0"], "HISS": ["0"], "TASK": ["0"], "r²SCAN": ["0"]}}, "charge_transition_levels_eV": {"bare": {"+1/0": {"HSE06": -0.22, "HISS": -0.06, "TASK": -0.44, "r²SCAN": -0.4}}, "passivated": {"+2/+1, which are never the lowest together in HSE06": {"HSE06": -0.33, "HISS": -0.43, "TASK": -1.34}, "+2/0": {"HSE06": -0.43, "HISS": -0.41, "TASK": -1.02, "r²SCAN": -0.79}, "+1/0, which are never the lowest together in HSE06": {"HSE06": -0.52, "HISS": -0.39, "TASK": -0.71, "r²SCAN": -0.69}}}, "agreement_of_the_functionals": {"spread_of_the_binding_energy_at_mid-gap": "0.18 eV, or 4% of HSE06's binding energy", "all_give_the_reaction_with_the_elements_one_sign": true}, "bare_at_mid-gap_in_HSE06": [{"charge": "0", "net_spin_moment_mu_B": 0, "atoms": [{"atom": "As7", "bonds_angstrom": {"As8": 2.475, "Ga16": 2.569, "Al111": 2.6, "In15": 2.836}, "bond_angles_degrees": [94.3, 98.6, 104.3, 104.7, 110.6, 138.1], "iao_charge": -0.18, "iao_charge_in_the_clean_stack": -0.18}, {"atom": "As8", "bonds_angstrom": {"H108": 1.504, "As7": 2.475, "Ga14": 2.568, "In11": 2.662}, "bond_angles_degrees": [97.5, 102.7, 106.3, 114.2, 116.5, 117.3], "iao_charge": 0.1, "iao_charge_in_the_clean_stack": 0.1}], "distances_across_the_defect_angstrom": {"As7–As8": 2.47}, "largest_move_of_a_host_atom_angstrom": {"within 5 Å": 0.01, "beyond": 0.0}, "included_correction_for_periodic_images_eV": 0.0}], "passivated_in_HSE06": [{"charge": "+2", "net_spin_moment_mu_B": 0, "atoms": [{"atom": "H248", "bonds_angstrom": {"O167": 0.975}, "iao_charge": 0.38}, {"atom": "H249", "bonds_angstrom": {"O176": 1.024}, "iao_charge": 0.38}, {"atom": "As7", "bonds_angstrom": {"Ga16": 2.429, "Al111": 2.434, "In15": 2.795}, "bond_angles_degrees": [82.6, 100.3, 155.1], "iao_charge": -0.46, "iao_charge_in_the_clean_stack": -0.18}, {"atom": "As8", "bonds_angstrom": {"H108": 1.511, "As1": 2.471, "Ga14": 2.645, "In11": 2.699}, "bond_angles_degrees": [100.9, 104.0, 107.7, 112.8, 114.9, 115.3], "iao_charge": 0.1, "iao_charge_in_the_clean_stack": 0.1}, {"atom": "Al111", "bonds_angstrom": {"O227": 1.833, "O156": 1.836, "As7": 2.434, "As6": 2.487}, "bond_angles_degrees": [95.7, 99.9, 103.7, 104.2, 108.3, 142.4], "iao_charge": 0.81, "iao_charge_in_the_clean_stack": 1.15}, {"atom": "O167", "bonds_angstrom": {"H248": 0.975, "Al233": 1.743}, "bond_angles_degrees": [117.6], "iao_charge": -0.81, "iao_charge_in_the_clean_stack": -0.93}, {"atom": "O176", "bonds_angstrom": {"H249": 1.024, "Al142": 1.782, "Al152": 1.793}, "bond_angles_degrees": [102.5, 118.3, 137.4], "iao_charge": -0.82, "iao_charge_in_the_clean_stack": -0.91}, {"atom": "Al155", "bonds_angstrom": {"O226": 1.737, "O243": 1.746, "O174": 1.769, "O139": 1.828}, "bond_angles_degrees": [89.7, 106.9, 107.4, 115.0, 117.1, 119.5], "iao_charge": 1.37, "iao_charge_in_the_clean_stack": 1.34}], "distances_across_the_defect_angstrom": {"As7–As8": 5.27}, "new_bonds_angstrom": {"As1–As8": 2.47, "As6–Al111": 2.49, "O137–Al138": 2.06, "O167–H248": 0.98, "O176–H249": 1.02}, "broken_bonds_angstrom": {"As7–As8": 5.27, "Al111–O167": 3.18, "Al111–O176": 3.4, "Al155–O164": 2.79}, "largest_move_of_a_host_atom_angstrom": {"within 5 Å": 1.92, "beyond": 0.3}, "included_correction_for_periodic_images_eV": 0.18}, {"charge": "+1", "net_spin_moment_mu_B": 1, "atoms": [{"atom": "H248", "bonds_angstrom": {"As8": 1.515}, "iao_charge": 0.0}, {"atom": "H249", "bonds_angstrom": {"As7": 1.513}, "iao_charge": 0.0}, {"atom": "As7", "bonds_angstrom": {"H249": 1.513, "Ga16": 2.478, "Al111": 2.643, "In15": 2.764}, "bond_angles_degrees": [90.2, 92.8, 97.2, 107.7, 115.6, 135.7], "iao_charge": -0.15, "iao_charge_in_the_clean_stack": -0.18}, {"atom": "As8", "bonds_angstrom": {"H108": 1.505, "H248": 1.515, "Ga14": 2.514, "In11": 2.682}, "bond_angles_degrees": [98.3, 105.8, 107.8, 107.9, 110.7, 123.4], "iao_charge": 0.11, "iao_charge_in_the_clean_stack": 0.1}, {"atom": "As1", "bonds_angstrom": {"Ga10": 2.46, "Al130": 2.462, "In9": 2.692}, "bond_angles_degrees": [109.0, 116.3, 134.6], "iao_charge": -0.17, "iao_charge_in_the_clean_stack": -0.43}], "distances_across_the_defect_angstrom": {"As7–As8": 4.05}, "new_bonds_angstrom": {"As7–H249": 1.51, "As8–H248": 1.51}, "broken_bonds_angstrom": {"As7–As8": 4.05}, "largest_move_of_a_host_atom_angstrom": {"within 5 Å": 0.96, "beyond": 0.12}, "hirshfeld_spins": {"As1": 0.69}, "hyperfine_couplings_MHz": [{"atom": "As1", "isotope": "As-75", "isotropic": 72.1, "principal_values": [-161.5, -155.3, 533.3]}, {"atom": "As18", "isotope": "As-75", "isotropic": 53.0, "principal_values": [41.1, 42.7, 75.2]}, {"atom": "As8", "isotope": "As-75", "isotropic": 19.3, "principal_values": [7.0, 8.0, 43.0]}, {"atom": "Al130", "isotope": "Al-27", "isotropic": -27.4, "principal_values": [-28.7, -27.7, -25.7]}], "localised_orbitals": [{"eV": 0.26, "spin": "down", "filling": 0.0, "share_on_the_near_atoms": 0.7, "largest_shares": {"As1": 0.56}}], "included_correction_for_periodic_images_eV": 0.05}, {"charge": "0", "net_spin_moment_mu_B": 0, "atoms": [{"atom": "H248", "bonds_angstrom": {"As1": 1.515}, "iao_charge": 0.02}, {"atom": "H249", "bonds_angstrom": {"As7": 1.516}, "iao_charge": -0.01}, {"atom": "As7", "bonds_angstrom": {"H249": 1.516, "Ga16": 2.48, "Al111": 2.63, "In15": 2.76}, "bond_angles_degrees": [91.6, 92.9, 98.3, 107.1, 115.7, 135.4], "iao_charge": -0.14, "iao_charge_in_the_clean_stack": -0.18}, {"atom": "As8", "bonds_angstrom": {"H108": 1.52, "Ga14": 2.461, "In11": 2.624}, "bond_angles_degrees": [91.5, 94.2, 104.5], "iao_charge": -0.19, "iao_charge_in_the_clean_stack": 0.1}], "distances_across_the_defect_angstrom": {"As7–As8": 4.09}, "new_bonds_angstrom": {"As1–H248": 1.51, "As7–H249": 1.52}, "broken_bonds_angstrom": {"As7–As8": 4.09}, "largest_move_of_a_host_atom_angstrom": {"within 5 Å": 1.19, "beyond": 0.16}, "included_correction_for_periodic_images_eV": 0.0, "near_atoms_angstrom": {"H108": [-0.16, 0.59, -0.19], "As8": [0.97, 1.56, 0.11], "As7": [-1.49, -1.7, 0.13], "Al111": [-0.34, -1.57, -2.24], "In11": [2.25, -0.1, 1.67], "Ga14": [-0.47, 2.86, 1.63], "Ga16": [-0.31, -3.07, 1.82], "In15": [-3.41, -0.23, 1.46], "H249": [-2.37, -2.85, -0.31], "O241": [0.21, 2.74, -2.71], "O176": [-2.17, -1.84, -2.98], "H248": [2.89, 2.99, 0.08], "O227": [-0.3, -3.51, -2.59], "Al142": [-2.01, -3.57, -3.0], "H107": [-4.1, -3.2, 0.31], "O159": [3.5, 2.72, -2.84], "As1": [3.99, 4.01, 0.3], "O175": [-3.36, -4.31, -2.15], "Ga10": [5.41, 2.53, 1.69], "Al130": [4.68, 3.81, -2.05], "In9": [2.48, 5.77, 1.68], "Al188": [-5.15, -3.53, -2.36], "As2": [-5.2, -4.24, 0.12]}}], "hydrogen's_vibrations_in_r²SCAN": {"charge": "0", "stretches_with_only_that_bond's_atoms_moving_per_cm": [{"bond": "As7–H249", "length_angstrom": 1.515, "with_H": {"harmonic": 2178, "anharmonic_fundamental": 2107}, "with_D": {"harmonic": 1551, "anharmonic_fundamental": 1515}}], "harmonic_modes_of_its_H_with_all_other_atoms_held_per_cm": [524, 526, 593, 647, 2106, 2166], "their_zero_point_energy_eV": {"H": 0.407, "D": 0.288}}, "higher_forms_with_the_passivant": {"charge +2": {"r²SCAN": [{"eV_higher": 0.29, "net_spin_moment_mu_B": 0, "new_bonds_angstrom": {"As6–H248": 1.51, "O156–H249": 0.97}, "broken_bonds_angstrom": {"Al111–O156": 2.68}}, {"eV_higher": 0.52, "net_spin_moment_mu_B": 0, "new_bonds_angstrom": {"As6–Al111": 2.49, "O167–H248": 0.99, "O176–H249": 1.03}, "broken_bonds_angstrom": {"Al111–O167": 3.27, "Al111–O176": 3.31}}, {"eV_higher": 0.83, "net_spin_moment_mu_B": 0, "new_bonds_angstrom": {"As6–H249": 1.51, "O241–H248": 0.99}}, {"eV_higher": 1.96, "net_spin_moment_mu_B": 0, "new_bonds_angstrom": {"O167–H248": 1.06, "O176–H248": 1.38, "O241–H249": 0.99}, "broken_bonds_angstrom": {"Al111–O176": 2.77, "Al147–O241": 2.36}}]}, "charge +1": {"r²SCAN": [{"eV_higher": 0.24, "net_spin_moment_mu_B": 1, "new_bonds_angstrom": {"As7–H249": 1.51, "As8–H248": 1.53, "H108–O167": 1.03}, "broken_bonds_angstrom": {"As7–As8": 3.95, "As8–H108": 2.12}}, {"eV_higher": 0.53, "net_spin_moment_mu_B": 1, "new_bonds_angstrom": {"As7–H249": 1.52, "Al124–O183": 1.97, "O159–H248": 1.0, "O167–Al173": 2.1}, "broken_bonds_angstrom": {"As7–As8": 4.36, "Al124–O159": 3.51}}]}, "charge 0": {"r²SCAN": [{"eV_higher": 0.09, "net_spin_moment_mu_B": 0, "new_bonds_angstrom": {"As1–H248": 1.51, "As7–H249": 1.52}, "broken_bonds_angstrom": {"As7–As8": 3.54}}, {"eV_higher": 0.49, "net_spin_moment_mu_B": 0, "new_bonds_angstrom": {"As7–H249": 1.51, "As8–H248": 1.51}, "broken_bonds_angstrom": {"As7–As8": 4.06}}, {"eV_higher": 0.86, "net_spin_moment_mu_B": 0, "new_bonds_angstrom": {"As7–H249": 1.52, "As8–H248": 1.54, "H108–O167": 1.05}, "broken_bonds_angstrom": {"As7–As8": 3.82, "As8–H108": 2.05}}]}}, "run_times": ["r²SCAN relaxation in our DFT code, 34 runs (247 to 248 atoms): 94 to 1,210 s each on 16 vCPUs (AMD EPYC, AMD EPYC 9755, Intel Xeon, Intel Xeon 6975P-C).", "search of the defect's forms with the learned potential PET-MAD, 6 runs (247 to 249 atoms): 143 to 579 s each on 16 vCPUs (AMD EPYC, Intel Xeon).", "r²SCAN single point with a search for lower states in our DFT code, 6 runs (247 to 248 atoms): 107 to 528 s each on 32 vCPUs (AMD EPYC, AMD EPYC 9755, Intel Xeon).", "r²SCAN rough single points on the proposed forms in our DFT code, 20 runs (247 to 249 atoms): 90 to 636 s each on 16 vCPUs (AMD EPYC, AMD EPYC 9755, Intel Xeon, Intel Xeon 6975P-C).", "relaxations with a learned potential, and not DFT, 15 runs (247 to 249 atoms): 4 to 12 s each on one shared H100.", "r²SCAN relaxation in our DFT code, 44 runs (247 to 249 atoms): 14 to 74 s each on one H100.", "HSE06 relaxation in our DFT code, 5 runs (247 to 248 atoms): 231 to 503 s each on 32 vCPUs (AMD EPYC).", "HSE06 single point with a search for lower states in our DFT code, 4 runs (247 to 248 atoms): 51 to 55 s each on one H200.", "HSE06 relaxation in our DFT code, 6 runs (247 to 249 atoms): 22 to 44 s each on one H100.", "HSE06 single point with a search for lower states in our DFT code, 6 runs (247 to 249 atoms): 58 to 100 s each on one H100.", "HISS single point with a search for lower states in our DFT code, 5 runs (247 to 249 atoms): 69 to 105 s each on one H100.", "HISS single point with a search for lower states in our DFT code (247 atoms): 81 s on one H200.", "TASK single point with a search for lower states in our DFT code, 5 runs (247 to 249 atoms): 15 to 22 s each on one H100.", "TASK single point with a search for lower states in our DFT code (247 atoms): 102 s on 32 vCPUs (AMD EPYC).", "r²SCAN single point with a search for lower states in our DFT code, 3 runs (249 atoms): 15 to 19 s each on one H100.", "r²SCAN displacements of hydrogen in our DFT code (249 atoms): 1,373 s on 16 vCPUs (AMD EPYC 9755)."]}